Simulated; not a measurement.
{"formula": "YCo2RhB", "space_group": "P4/mmm", "property": "magnetic moments under pressure", "method": {"name": "r²SCAN, from cells of slightly less and more volume with the shape and atoms relaxed, at 0 K", "program": "dft", "known_error": "In our tests of r²SCAN on three strongly magnetic metals, the net moment's fall with pressure was within 12% of the measured one in two of them, but three times too small in YFe₂, and in 29 crystals whose d ln m/d ln V was 1 or more, another meta-GGA found no magnetic order in half, and typically differed by a factor of two in the rest."}, "notes": ["The remaining notes are on the crystal's structure and ground state.", "r²SCAN puts the magnetic metals Cr, Fe and Co too low in energy beside many of their compounds, so one that has been made can seem unstable, most of all where that element is among its competing phases.", "r²SCAN can give a metal moments that are too large, or that the real one lacks, and can choose the wrong order."], "values": {"log_moment_slope_with_log_volume": 4.01, "hydrostatic_bulk_modulus_GPa": 133}, "structure": {"cell": {"a": 4.014, "c": 4.144}, "sites": [["Y", "1a", 0, 0, 0], ["Co", "2e", 0, 0.5, 0.5], ["Rh", "1c", 0.5, 0.5, 0], ["B", "1d", 0.5, 0.5, 0.5]], "relaxed_in": "r²SCAN", "starting_structure": "a calculated one from the Alexandria database"}, "ground_state": {"method": "r²SCAN", "program": "dft", "energy_above_hull_meV_per_atom": 123, "magnetic_order": "antiferromagnetic"}, "notes_on_the_results": {"notes": ["With 2% less and more volume (steps of 0.02 in ln V), and the shape and atoms relaxed, in the same magnetic order, the pressure changes by +2.99 and −2.32 GPa, which is a bulk modulus of 133 GPa. Each 1% of volume changes a by 0.36% and c by 0.27%.", "The integral of the spin density's size, which is 0.60 μB per atom, changes by −6.63% when squeezed and by +9.42% when stretched, so d ln m/d ln V is 4.01."]}, "run_times": {"this_property": ["r²SCAN relaxation in a fixed cell, 5 runs (10 atoms, 648 k-points, spin-polarised, 1 step): 9 to 44 s each on 16 vCPUs, summing to 2.3 min."]}}